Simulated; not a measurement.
{"formula": "Mg7Zn2In2", "space_group": "C2/m", "property": "Bader charges", "method": {"name": "r²SCAN, with Bader's analysis of the density", "program": "our DFT code", "known_error": "In our tests on over 100 crystals, our DFT code's and VASP's mean charges of an element differed by 0.01 e in the median, and by about 0.3 e at most, in perchlorates, where our DFT code's match a calculation with all the electrons."}, "notes": ["Sites are numbered by element in the order of the structure's list, and are given only where an element's atoms differ by 0.05 e or more.", "A Bader charge is not an oxidation state: in a salt it's usually smaller, and in an alloy it also counts how the atoms share the space.", "Our own script averages the atoms' charges, and gives any maximum of the density on a bond between two like atoms of a non-metal or metalloid to those atoms.", "Electrons between the atoms, as in an electride, count as an atom's unless the density has a maximum there."], "values": {"mean_charges_e": {"Mg": 1.24, "Zn": -2.85, "In": -1.51}, "charges_of_unlike_sites_e": {"Mg1": 0.92, "Mg2": 1.23, "Mg3": 1.33}, "mean_basin_volumes_Å3": {"Mg": 10.0, "Zn": 43.2, "In": 38.4}}, "structure": {"cell": {"a": 7.128, "b": 8.461, "c": 8.063, "beta": 106.37}, "sites": [["Mg", "2a", 0, 0, 0], ["Mg", "4i", 0.1261, 0, 0.3831], ["Mg", "8j", 0.209, 0.3143, 0.1711], ["Zn", "4i", 0.385, 0, 0.1709], ["In", "4h", 0, 0.3108, 0.5]], "relaxed_in": "r²SCAN", "starting_structure": "a calculated one from the Alexandria database"}, "ground_state": {"method": "r²SCAN", "program": "our DFT code", "energy_above_hull_meV_per_atom": 76, "magnetic_order": "none"}, "run_times": {"this_property": ["Our DFT code, r²SCAN single point with Bader charges (11 atoms, 384 k-points): 19 s on 16 vCPUs (AMD EPYC)."]}}